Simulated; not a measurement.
{"formula": "Ti2Fe4Ga3", "space_group": "P-3m1", "property": "magnetic ground state among collinear orders", "method": {"name": "r²SCAN", "program": "dft", "known_error": "On metals of V to Ni other than oxides and halides in our tests, it told rightly whether a magnet has a net moment or is an antiferromagnet in 82 of 96, made strong magnets' net moments 14% too large on average, and gave moments to 13 of 22 that have no magnetic order. Its competing phases and elements may have used any of our builds. Put on one zero, their energies agreed within 0.13 meV per atom in nine of ten, but about one magnetic run in fifty ended in another state."}, "notes": ["The moments are spins alone, and a site's is that within a sphere whose radius is about 0.4 of its atom's shortest bond.", "A label such as Fe1 counts that element's sites, in the structure's order.", "r²SCAN puts the magnetic metals Cr, Fe and Co too low in energy beside many of their compounds, so one that has been made can seem unstable, most of all where that element is among its competing phases.", "Plain r²SCAN's moments in the antiferromagnetic metals that we tested were about right where the measured ones are large, but 1 to 2 μB too high where those are about 2 μB or less. Plain r²SCAN also gives moments, small or large, to many metals that have no magnetic order."], "caution": "Some of these results are doubtful; see the notes after them.", "structure": {"cell": {"a": 4.205, "c": 7.709}, "sites": [["Ti", "2d", "1/3", "2/3", 0.2142], ["Fe", "2c", 0, 0, 0.3443], ["Fe", "2d", "1/3", "2/3", 0.8969], ["Ga", "1a", 0, 0, 0], ["Ga", "2d", "1/3", "2/3", 0.5787]], "relaxed_in": "r²SCAN", "starting_structure": "a calculated one from the Alexandria database"}, "values": {"magnetic_order": "antiferromagnetic", "kind_of_order_is_decided_in_this_method": true, "net_moment_μB_per_formula_unit": 0.0, "site_moments_μB": {"Ti": [0.17, -0.17], "Fe1": [2.09, -2.09], "Fe2": [1.95, -1.95]}, "list_of_orders": [{"order": "the ground state's order (spins opposed in none of the Fe1–Fe1 pairs at 2.38 Å, 1/3 of the Fe2–Fe2 pairs at 2.91 Å and 2/3 of the Fe1–Fe2 pairs at 4.24 Å)", "energy_meV_per_magnetic_atom": -21}, {"order": "spins opposed in none of the Fe1–Fe1 pairs at 2.38 Å, 1/3 of the Fe2–Fe2 pairs at 2.91 Å and 1/3 of the Fe1–Fe2 pairs at 4.24 Å", "energy_meV_per_magnetic_atom": -11.4}, {"order": "spins opposed in all of the Fe1–Fe1 pairs at 2.38 Å, 1/3 of the Fe2–Fe2 pairs at 2.91 Å and 2/3 of the Fe1–Fe2 pairs at 4.24 Å", "energy_meV_per_magnetic_atom": -2.7}, {"order": "parallel spins on Fe1 and Fe2 with Ti opposed", "energy_meV_per_magnetic_atom": 0}]}, "ground_state": {"method": "r²SCAN", "program": "dft", "energy_above_hull_meV_per_atom": 101}, "notes_on_the_results": {"notes": ["By their coarse meshes of k-points, the list's energies can be several meV off.", "Spins are parallel out to 2.40 Å, and opposed in 1/3 of the Fe2–Fe2 pairs at 2.90 Å and in 1/3 of the Fe1–Fe2 pairs at 3.06 Å.", "This is the lowest state found from 26 collinear starts. The list's distances and energies, per Fe, are from rougher runs with fewer k-points, on the structure relaxed from parallel spins. With the two compared states relaxed and with the full k-points, this state lies 35 meV per Fe below the state whose large Fe spins are parallel. The list leaves out further states, from +0.5 up.", "In its magnetic order, a distortion strains the crystal by up to 0.8% and shifts atoms by up to 0.08 Å, which is averaged out in the structure that is given."]}}